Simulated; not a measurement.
{"material": "amorphous Si₃₅Al₂₆Ca₂₃B₁₆ oxide", "family": "silicate glasses and oxynitrides", "design": {"base": "Si", "second": "Ca", "second_percent": 23, "third": "B", "third_percent": 16, "fourth": "Al", "fourth_percent": 26, "nitrogen": 0}, "nominal_atomic_percent": {"Al": 10.16, "B": 6.25, "Ca": 8.98, "O": 60.94, "Si": 13.67}, "method": "One cell of this glass, which learned potentials quenched from the melt and DFT then relaxed. One cell's values scatter about the glass's. Springs kept the hot anions from pairing. So fast a quench leaves more disorder than a real glass has, and the composition may really crystallise or unmix. VASP then calculated the cells in r²SCAN+rVV10 at one k-point, without spin. A cell counts as relaxed if no force is over 0.15 eV/Å. A learned potential proposes how the ions follow a strain or a field, and directions in which it slides are pinned. That can leave one cell's modulus a fifth too high. The moduli are Voigt's averages, an upper bound. Neighbours are counted within 1.32 times the cation's usual distance to its three nearest anions, and their means are over the cations. The mean bond length averages each kind of bond's median. The formation energy is from the elements' crystals and molecules, whose runs had their own cutoff and k-meshes, with no correction. The electrons' responses are plain r²SCAN's. The spectrum is of independent electrons on a finer mesh, with the empty bands raised by HSE06's shift. Tauc's line is fitted where α is 30,000 to 200,000 per cm, and no gap is given where it ends well below the cells' lowest transitions. The index is at 633 nm, from ε∞ in a finite field, with that spectrum's dispersion.", "check_against_measurements": {"summary": "Against measurements on dense films and bulk glasses of oxides and oxynitrides, this method's mean error, and its root-mean-square error in a change, were: density 1% low and 5% (45 cases); Young's modulus 18% low and 21% (29 cases); index 1% high and 3% (34 cases); dielectric constant κ 3% low and 37% (76 cases); Tauc gap 13% low and 23% (31 cases, and 1 with no value). Over amorphous materials of all sorts, they were 1% high and 2% for 50 bond lengths, and 1% high and 13% for 53 coordination numbers. No formation energy or thermal conductivity was compared.", "properties": {"density": {"bar": "met", "least_change_taken_as_resolved": "12%"}, "Young's modulus": {"bar": "missed, with an error in a change of 21% (23% among films), against a bar of 11% and 64% for predicting no change", "least_change_taken_as_resolved": "26%"}, "refractive index": {"bar": "missed, with an error in a change of 4.1% among films, against a bar of 3.5% and 19% for predicting no change", "least_change_taken_as_resolved": "7%"}, "dielectric constant κ": {"bar": "missed, with an error in a change of 37% (45% among films), against a bar of 15% and 90% for predicting no change", "least_change_taken_as_resolved": "57%"}, "Tauc gap": {"bar": "missed, with an error in a change of 23%, against a bar of 9% and 39% for predicting no change", "least_change_taken_as_resolved": "26%"}, "mean bond length": {"bar": "missed, with an error in a change of 2.7% among films, against a bar of 2% and 22% for predicting no change", "least_change_taken_as_resolved": "4%"}, "mean coordination number": {"bar": "missed, with an error in a change of 13% (15% among films), against a bar of 10% and 69% for predicting no change", "least_change_taken_as_resolved": "17%"}}}, "atoms_in_the_cell": {"Al": 11, "B": 7, "Ca": 9, "O": 62, "Si": 13}, "density_g_per_cm3": 2.552, "youngs_modulus_gpa": 70.331, "mean_coordination": 4.35, "mean_bond_length_angstrom": 1.87, "formation_energy_ev_per_atom": -3.074, "bulk_modulus_gpa": 57.012, "shear_modulus_gpa": 27.167, "failures": [], "structure_from_the_learned_potential": {"cubic_cell_side_angstrom": 11.128, "positions_angstrom": {"Al": [[7.974, 0.534, 10.125], [8.759, 5.053, 5.507], [5.004, 2.354, 2.892], [0.445, 10.474, 1.127], [4.994, 0.246, 5.258], [1.719, 8.2, 10.139], [7.826, 2.645, 1.281], [10.942, 2.345, 1.391], [10.655, 6.438, 3.228], [9.137, 8.247, 4.963], [10.588, 2.679, 4.784]], "B": [[3.689, 4.532, 3.594], [9.139, 0.205, 2.222], [10.264, 10.774, 9.027], [9.388, 11.045, 5.426], [5.565, 5.743, 9.349], [0.455, 6.867, 7.935], [2.365, 10.485, 5.687]], "Ca": [[7.862, 3.384, 8.778], [1.185, 4.899, 10.416], [3.848, 10.443, 2.531], [6.211, 7.194, 6.535], [6.851, 6.099, 3.174], [1.98, 2.35, 7.796], [7.744, 1.891, 4.299], [5.488, 3.71, 5.775], [2.791, 1.934, 0.09]], "O": [[2.76, 7.053, 11.064], [8.639, 5.526, 10.524], [1.494, 9.544, 5.237], [9.177, 3.673, 4.521], [1.503, 3.6, 1.231], [7.385, 7.789, 0.095], [9.492, 6.483, 4.619], [2.443, 9.195, 8.895], [8.088, 0.095, 5.95], [9.27, 1.601, 1.933], [6.927, 10.389, 10.663], [5.245, 7.337, 4.445], [7.75, 2.157, 10.772], [7.635, 1.014, 8.499], [1.481, 10.2, 2.597], [0.862, 6.89, 9.235], [0.661, 5.755, 7.152], [6.284, 9.399, 1.883], [5.68, 0.197, 6.837], [5.817, 10.28, 4.157], [10.894, 7.914, 7.368], [2.746, 0.791, 9.288], [0.303, 2.636, 3.199], [9.745, 6.234, 1.744], [5.722, 4.225, 9.131], [0.424, 11.018, 8.674], [5.235, 6.002, 10.725], [9.679, 0.16, 10.116], [7.159, 2.484, 6.551], [0.841, 9.217, 0.046], [9.012, 7.717, 9.165], [0.379, 3.303, 6.145], [0.703, 5.205, 3.287], [6.757, 6.477, 8.914], [5.247, 1.824, 4.569], [4.893, 8.622, 11.078], [2.767, 3.517, 3.582], [2.288, 11.054, 6.937], [10.154, 3.77, 0.604], [8.382, 8.074, 6.614], [4.98, 4.183, 3.345], [0.218, 3.67, 8.722], [4.619, 6.911, 1.942], [7.806, 8.421, 3.798], [4.441, 5.947, 8.397], [3.987, 1.401, 1.881], [2.911, 8.321, 3.395], [9.485, 10.035, 8.126], [3.023, 3.814, 9.65], [3.365, 10.906, 4.859], [3.827, 3.558, 7.197], [3.251, 5.774, 3.884], [7.865, 4.403, 1.647], [6.63, 2.188, 2.377], [7.048, 5.41, 5.446], [9.374, 4.666, 7.139], [9.945, 10.4, 1.794], [9.848, 9.822, 5.151], [0.175, 8.013, 3.533], [8.049, 11.025, 3.04], [0.754, 1.046, 0.747], [10.012, 1.066, 5.029]], "Si": [[6.425, 9.102, 0.287], [7.93, 6.895, 9.987], [7.113, 0.915, 7.009], [2.023, 10.691, 8.554], [1.405, 9.016, 3.69], [7.042, 9.747, 3.279], [4.01, 7.148, 3.469], [4.317, 7.116, 0.312], [9.159, 5.018, 0.888], [9.434, 8.473, 7.804], [10.977, 4.34, 7.318], [4.126, 4.3, 8.58], [1.361, 3.848, 2.821]]}}, "structure_relaxed_by_dft": {"cubic_cell_side_angstrom": 11.08, "positions_angstrom": {"Al": [[7.95, 0.546, 10.086], [8.712, 5.021, 5.487], [4.981, 2.375, 2.879], [0.441, 10.435, 1.084], [4.948, 0.282, 5.24], [1.725, 8.146, 10.064], [7.804, 2.651, 1.282], [10.9, 2.321, 1.389], [10.619, 6.399, 3.24], [9.016, 8.185, 4.962], [10.548, 2.636, 4.761]], "B": [[3.672, 4.532, 3.592], [9.096, 0.194, 2.21], [10.238, 10.727, 8.981], [9.323, 10.966, 5.399], [5.553, 5.698, 9.316], [0.459, 6.816, 7.862], [2.335, 10.483, 5.65]], "Ca": [[7.869, 3.38, 8.737], [1.183, 4.89, 10.392], [3.819, 10.434, 2.508], [6.099, 7.134, 6.583], [6.791, 6.067, 3.177], [1.975, 2.313, 7.771], [7.713, 1.884, 4.28], [5.461, 3.72, 5.766], [2.804, 1.944, 0.074]], "O": [[2.738, 7.005, 11.018], [8.629, 5.492, 10.477], [1.453, 9.545, 5.208], [9.148, 3.65, 4.495], [1.536, 3.611, 1.25], [7.362, 7.745, 0.126], [9.427, 6.453, 4.6], [2.462, 9.118, 8.809], [8.019, 0.075, 5.922], [9.23, 1.596, 1.935], [6.908, 10.34, 10.599], [5.209, 7.302, 4.467], [7.73, 2.167, 10.726], [7.626, 1.017, 8.461], [1.468, 10.179, 2.559], [0.857, 6.852, 9.168], [0.696, 5.7, 7.088], [6.211, 9.377, 1.866], [5.615, 0.252, 6.828], [5.76, 10.258, 4.146], [10.82, 7.839, 7.286], [2.773, 0.763, 9.269], [0.326, 2.572, 3.186], [9.765, 6.224, 1.722], [5.706, 4.187, 9.068], [0.448, 10.973, 8.627], [5.203, 5.932, 10.691], [9.651, 0.153, 10.076], [7.148, 2.494, 6.516], [0.86, 9.198, 11.073], [9.0, 7.7, 9.145], [0.38, 3.24, 6.132], [0.67, 5.128, 3.356], [6.743, 6.446, 8.893], [5.222, 1.853, 4.553], [4.874, 8.564, 10.983], [2.775, 3.489, 3.615], [2.298, 11.037, 6.907], [10.129, 3.745, 0.614], [8.286, 8.03, 6.61], [4.97, 4.206, 3.326], [0.217, 3.648, 8.705], [4.6, 6.896, 1.941], [7.724, 8.366, 3.767], [4.433, 5.922, 8.338], [3.97, 1.424, 1.869], [2.916, 8.337, 3.394], [9.463, 9.994, 8.066], [3.006, 3.804, 9.61], [3.324, 10.912, 4.812], [3.787, 3.533, 7.149], [3.206, 5.771, 3.856], [7.847, 4.408, 1.658], [6.605, 2.192, 2.371], [7.007, 5.388, 5.448], [9.345, 4.65, 7.11], [9.9, 10.346, 1.764], [9.768, 9.737, 5.114], [0.219, 7.957, 3.487], [8.002, 10.967, 3.026], [0.763, 1.05, 0.714], [9.953, 1.036, 5.009]], "Si": [[6.391, 9.061, 0.277], [7.921, 6.867, 9.958], [7.075, 0.926, 6.984], [2.044, 10.629, 8.518], [1.396, 9.003, 3.662], [6.975, 9.706, 3.265], [3.988, 7.141, 3.47], [4.298, 7.069, 0.312], [9.149, 5.005, 0.894], [9.383, 8.43, 7.759], [10.944, 4.302, 7.287], [4.105, 4.275, 8.53], [1.369, 3.808, 2.843]]}}, "run_times": ["melt and quench on the learned potential PET-MAD-S 1.6 (with VASP's single points, to correct its pressure), 6 runs (97 to 102 atoms): 5,633 to 8,562 s each on 4 vCPUs (AMD EPYC).", "r²SCAN+rVV10 relaxation in VASP, 6 runs (97 to 102 atoms): 373 to 1,084 s each on 16 vCPUs (AMD EPYC, Intel Xeon).", "r²SCAN response to a field in VASP, 4 runs (97 to 100 atoms): 844 to 1,570 s each on 16 vCPUs (Intel Xeon).", "r²SCAN response to a field in VASP (again, by damped steps, as the Born charges had missed their sum rule), 2 runs (97 to 100 atoms): 1,773 to 2,065 s each on 16 vCPUs (AMD EPYC).", "r²SCAN+rVV10 force constants in VASP, 4 runs (97 to 100 atoms): 592 to 846 s each on 16 vCPUs (AMD EPYC, Intel Xeon).", "r²SCAN+rVV10 elastic constants in VASP, 6 runs (97 to 102 atoms): 744 to 1,489 s each on 16 vCPUs (AMD EPYC, Intel Xeon).", "HSE06 levels in VASP, 4 runs (97 to 100 atoms): 164 to 469 s each on 16 vCPUs (AMD EPYC).", "r²SCAN optical spectrum in VASP, 4 runs (97 to 100 atoms): 510 to 711 s each on 16 vCPUs (AMD EPYC, Intel Xeon)."]}